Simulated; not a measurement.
{"material": "amorphous Dy₀.₉Si₀.₁O₁.₅₅ on 4H-SiC", "family": "amorphous insulators on GaN and silicon carbide", "design": {"channel": "4H-SiC", "host": "Dy", "guest": "Si", "share": 0.1, "nitrogen": 0}, "what": "one cell of amorphous Dy₀.₉Si₀.₁O₁.₅₅", "formula": "Dy36O62Si4", "method": "Quenched from the melt with the learned potential PET-MAD, which also gave the vibrations, and relaxed with its cell in r²SCAN (our DFT code). The gap with vibrations is from one snapshot, so its difference from the gap at rest is noisy. A gap is at Γ. It passes over one filled level for every 20 anions, and up to as many empty ones that are spread over fewer than ten atoms. The optical permittivity is from r²SCAN in VASP.", "check_against_measurements": {"summary": "Barriers for holes were compared with 18 photoemission values from three groups, mostly of simple oxides on GaN. A change of insulator within one group's values was 0.63 eV off, against 1.03 eV for predicting no change, but among the metal oxides alone it was hardly better than predicting no change. Barriers for electrons failed the same check (1.6 eV off, no better than no change), and oxynitrides, the interface's own dipole and the other properties are unchecked.", "properties": {"barrier for holes": {"bar": "missed, with an error in a change of 0.63 eV, where 0.5 was allowed and predicting no change gives 1.03", "least_change_taken_as_resolved": "0.65 eV"}}, "failed": {"barrier for electrons": "an error in a change of 1.63 eV, against a bar of 0.50 and 1.60 for predicting no change"}}, "known_limit": "Against 12 measured cases on GaN and SiC, ten of this method's conduction edges were within about 0.8 eV, as often high as low. MgO's was about 3 eV too low, and that of an oxide of Al and Ti 1.5 eV too high. So a change in the barrier for electrons between insulators was no better than predicting none. Where our DFT code holds a lanthanide's 4f shell in the core, it uses pslibrary's PAW files with an added f projector. That projector was set by agreement with VASP, so a repeat in VASP isn't wholly independent.", "caveats": ["The learned potential treated Dy as Y. DFT has Dy with its 4f shell in the core, so the edges leave out any 4f levels.", "By our own rule, a cell is partly crystallised if its cations' strongest Bragg peak is over half a perfect crystal's. Glassy ones have 0.15 to 0.4 of it, and some lie between.", "The hybrid's gaps of these glasses can miss those of real films by about 2 eV either way. Silica's is 9.9 eV against a measured 8.9 (Afanas'ev and Stesmans, 2000), and MgO's barriers on GaN are 2.3 eV for holes and 0.1 for electrons, against a measured 1.2 and 2.8 (Supardan and colleagues, 2019)."], "quench_ps": 13.8, "partly_crystallised": false, "density_g_cm3": 7.596, "optical_permittivity_zz": 3.624, "gap_ev": {"r2scan": 4.01, "hse06": 5.032, "dielectric_dependent_pbe0": 6.003, "dielectric_dependent_pbe0_with_vibrations": 5.819}, "cations": {"Dy": {"anions_around": 6.222, "median_bond_angstrom": 2.292}, "Si": {"anions_around": 4.0, "median_bond_angstrom": 1.629}}, "largest_force_left_ev_angstrom": 0.019, "structure_from_learned_potential": {"lattice_angstrom": [[11.576, 0.0, 0.0], [0.0, 11.576, 0.0], [0.0, 0.0, 11.576]], "sites_fractional": [["Dy", 0.0852, 0.1182, 0.8781], ["O", 0.7999, 0.6795, 0.2463], ["Dy", 0.8194, 0.27, 0.7026], ["Si", 0.8853, 0.3917, 0.106], ["Dy", 0.1148, 0.2931, 0.6373], ["O", 0.0244, 0.6317, 0.2196], ["O", 0.4575, 0.0889, 0.4387], ["Dy", 0.3489, 0.9469, 0.3148], ["O", 0.6627, 0.3422, 0.3834], ["O", 0.2419, 0.2347, 0.5069], ["O", 0.9852, 0.0552, 0.0424], ["Dy", 0.337, 0.1322, 0.0432], ["O", 0.3716, 0.3091, 0.9403], ["O", 0.4898, 0.9922, 0.663], ["O", 0.2604, 0.5235, 0.2661], ["Dy", 0.6692, 0.4036, 0.8975], ["Dy", 0.1127, 0.1294, 0.4], ["Dy", 0.7355, 0.5043, 0.3401], ["Dy", 0.1037, 0.9267, 0.1228], ["Dy", 0.2176, 0.8537, 0.8512], ["O", 0.6994, 0.871, 0.3943], ["Dy", 0.0465, 0.4666, 0.3216], ["O", 0.2735, 0.9061, 0.6792], ["O", 0.9423, 0.1248, 0.3041], ["Dy", 0.9748, 0.5718, 0.5753], ["O", 0.1728, 0.2287, 0.0218], ["O", 0.5613, 0.5161, 0.0133], ["O", 0.7802, 0.4766, 0.0743], ["Si", 0.9805, 0.4246, 0.8244], ["Dy", 0.5426, 0.1953, 0.3122], ["O", 0.9596, 0.2179, 0.5483], ["Dy", 0.4367, 0.8141, 0.6493], ["Dy", 0.6941, 0.7802, 0.8158], ["Dy", 0.3264, 0.0855, 0.6047], ["O", 0.7077, 0.1115, 0.3769], ["Si", 0.3907, 0.339, 0.8024], ["O", 0.1714, 0.1302, 0.7122], ["Dy", 0.6936, 0.6444, 0.0823], ["Dy", 0.8504, 0.9886, 0.7038], ["O", 0.8828, 0.382, 0.2492], ["Dy", 0.8127, 0.9836, 0.2817], ["O", 0.1273, 0.3027, 0.309], ["O", 0.3972, 0.5078, 0.5381], ["Dy", 0.6179, 0.0074, 0.5159], ["O", 0.0561, 0.5362, 0.8621], ["O", 0.856, 0.4011, 0.8738], ["O", 0.6928, 0.4056, 0.703], ["O", 0.9066, 0.1322, 0.8109], ["Dy", 0.2577, 0.562, 0.6518], ["Dy", 0.1047, 0.8704, 0.5862], ["O", 0.6702, 0.6211, 0.4817], ["O", 0.721, 0.9663, 0.8611], ["O", 0.1189, 0.6875, 0.6286], ["O", 0.5776, 0.5832, 0.2427], ["O", 0.0386, 0.8892, 0.7813], ["Dy", 0.5634, 0.7419, 0.3534], ["O", 0.7177, 0.1199, 0.6428], ["O", 0.4877, 0.8377, 0.2177], ["O", 0.4426, 0.8281, 0.4658], ["Dy", 0.0424, 0.2108, 0.1546], ["Dy", 0.2986, 0.3904, 0.406], ["O", 0.4294, 0.2264, 0.7296], ["O", 0.9637, 0.419, 0.6847], ["O", 0.9481, 0.6972, 0.4199], ["O", 0.865, 0.6932, 0.6949], ["O", 0.2658, 0.3989, 0.7606], ["O", 0.3237, 0.6987, 0.78], ["O", 0.8937, 0.4586, 0.447], ["Dy", 0.5527, 0.9354, 0.0739], ["O", 0.1159, 0.7645, 0.9926], ["Dy", 0.1972, 0.6618, 0.1455], ["Dy", 0.8063, 0.1015, 0.9808], ["O", 0.8127, 0.7089, 0.9448], ["Dy", 0.5705, 0.0972, 0.7976], ["O", 0.9266, 0.9211, 0.5455], ["Dy", 0.7978, 0.7727, 0.5261], ["O", 0.1828, 0.0705, 0.2248], ["O", 0.0257, 0.4162, 0.0878], ["O", 0.5574, 0.672, 0.7305], ["Dy", 0.8372, 0.2543, 0.4028], ["O", 0.0658, 0.3139, 0.8416], ["O", 0.4495, 0.0737, 0.1852], ["Dy", 0.4363, 0.4857, 0.164], ["O", 0.6959, 0.8731, 0.6434], ["O", 0.4818, 0.4483, 0.7942], ["O", 0.68, 0.2226, 0.8881], ["O", 0.4228, 0.3347, 0.2688], ["Si", 0.9323, 0.7189, 0.2798], ["O", 0.2108, 0.9834, 0.4654], ["O", 0.2348, 0.8244, 0.218], ["Dy", 0.4523, 0.6197, 0.896], ["O", 0.8672, 0.2581, 0.0694], ["O", 0.9547, 0.8519, 0.2408], ["Dy", 0.1909, 0.405, 0.9615], ["O", 0.1417, 0.4692, 0.5158], ["O", 0.2177, 0.9968, 0.9701], ["O", 0.5699, 0.7599, 0.9694], ["Dy", 0.9752, 0.713, 0.8598], ["O", 0.7182, 0.007, 0.1246], ["O", 0.4661, 0.0372, 0.9412], ["Dy", 0.5742, 0.5163, 0.6168], ["O", 0.3113, 0.5568, 0.0237]]}, "structure_after_r2scan": {"lattice_angstrom": [[11.351, -0.202, 0.125], [-0.202, 11.688, -0.086], [0.125, -0.086, 11.464]], "sites_fractional": [["Dy", 0.0842, 0.1216, 0.8812], ["O", 0.7985, 0.6878, 0.2592], ["Dy", 0.8183, 0.2613, 0.7051], ["Si", 0.8892, 0.3954, 0.1076], ["Dy", 0.1137, 0.292, 0.6387], ["O", 0.0246, 0.6341, 0.2238], ["O", 0.4558, 0.0853, 0.4394], ["Dy", 0.3552, 0.9391, 0.3167], ["O", 0.6607, 0.3388, 0.3841], ["O", 0.2445, 0.235, 0.5066], ["O", 0.9767, 0.0568, 0.0475], ["Dy", 0.3311, 0.1333, 0.0569], ["O", 0.3792, 0.313, 0.9476], ["O", 0.4856, 0.9931, 0.6634], ["O", 0.2597, 0.5229, 0.2633], ["Dy", 0.6684, 0.4072, 0.8868], ["Dy", 0.1171, 0.1273, 0.3958], ["Dy", 0.7357, 0.4983, 0.3273], ["Dy", 0.1015, 0.9285, 0.1193], ["Dy", 0.2172, 0.8595, 0.8461], ["O", 0.6994, 0.8712, 0.3941], ["Dy", 0.0544, 0.4668, 0.3186], ["O", 0.2712, 0.9008, 0.6691], ["O", 0.9428, 0.1223, 0.3081], ["Dy", 0.966, 0.5676, 0.577], ["O", 0.1704, 0.2313, 0.0217], ["O", 0.5699, 0.5198, 0.0083], ["O", 0.7834, 0.4838, 0.1171], ["Si", 0.9814, 0.4325, 0.8284], ["Dy", 0.5407, 0.1923, 0.3113], ["O", 0.9555, 0.2206, 0.5522], ["Dy", 0.4418, 0.8129, 0.6495], ["Dy", 0.6976, 0.7777, 0.816], ["Dy", 0.3237, 0.082, 0.6022], ["O", 0.7053, 0.1098, 0.3727], ["Si", 0.3936, 0.3366, 0.8061], ["O", 0.1685, 0.1315, 0.7116], ["Dy", 0.6963, 0.6478, 0.0854], ["Dy", 0.8479, 0.9861, 0.7016], ["O", 0.8975, 0.3583, 0.2484], ["Dy", 0.8118, 0.982, 0.2768], ["O", 0.1319, 0.3023, 0.311], ["O", 0.394, 0.5081, 0.5452], ["Dy", 0.6159, 0.004, 0.5123], ["O", 0.0768, 0.5379, 0.8496], ["O", 0.8592, 0.4441, 0.8965], ["O", 0.7019, 0.4063, 0.6977], ["O", 0.9061, 0.1277, 0.8102], ["Dy", 0.2494, 0.5599, 0.664], ["Dy", 0.1001, 0.8597, 0.5783], ["O", 0.6708, 0.6173, 0.4763], ["O", 0.7104, 0.9667, 0.8621], ["O", 0.1119, 0.683, 0.6405], ["O", 0.5717, 0.5778, 0.2415], ["O", 0.036, 0.8848, 0.7782], ["Dy", 0.5645, 0.7356, 0.3522], ["O", 0.719, 0.1139, 0.6388], ["O", 0.4947, 0.8321, 0.2174], ["O", 0.4437, 0.8271, 0.4648], ["Dy", 0.0348, 0.2145, 0.1582], ["Dy", 0.2997, 0.3916, 0.4076], ["O", 0.431, 0.2242, 0.7331], ["O", 0.9581, 0.4182, 0.6894], ["O", 0.961, 0.7085, 0.4286], ["O", 0.8567, 0.6947, 0.6934], ["O", 0.267, 0.392, 0.7667], ["O", 0.326, 0.7037, 0.7819], ["O", 0.8924, 0.4655, 0.437], ["Dy", 0.5497, 0.933, 0.0692], ["O", 0.1157, 0.7662, 0.9898], ["Dy", 0.197, 0.6643, 0.1387], ["Dy", 0.8023, 0.1037, 0.9792], ["O", 0.8167, 0.7125, 0.9465], ["Dy", 0.566, 0.096, 0.7991], ["O", 0.9255, 0.9226, 0.5427], ["Dy", 0.7938, 0.7708, 0.5225], ["O", 0.1846, 0.0768, 0.2157], ["O", 0.0322, 0.4279, 0.0898], ["O", 0.5611, 0.6671, 0.7282], ["Dy", 0.8359, 0.2528, 0.4053], ["O", 0.052, 0.3158, 0.8477], ["O", 0.4492, 0.0644, 0.1893], ["Dy", 0.4328, 0.4787, 0.1569], ["O", 0.6865, 0.8694, 0.6424], ["O", 0.4867, 0.4471, 0.7926], ["O", 0.6892, 0.2274, 0.8746], ["O", 0.4194, 0.3276, 0.262], ["Si", 0.9368, 0.7234, 0.2875], ["O", 0.2096, 0.9811, 0.4601], ["O", 0.2364, 0.8286, 0.2083], ["Dy", 0.4545, 0.6196, 0.8939], ["O", 0.8661, 0.268, 0.0541], ["O", 0.9596, 0.8547, 0.2451], ["Dy", 0.192, 0.4049, 0.9621], ["O", 0.1395, 0.468, 0.5186], ["O", 0.2128, 0.0026, 0.9671], ["O", 0.5701, 0.7579, 0.9696], ["Dy", 0.9804, 0.7083, 0.8521], ["O", 0.7142, 0.0087, 0.1235], ["O", 0.4604, 0.0398, 0.9463], ["Dy", 0.577, 0.5135, 0.6135], ["O", 0.3124, 0.5564, 0.0213]]}, "run_times": ["r²SCAN and HSE06 on the channel's crystal in our DFT code (8 atoms): 8 s on 16 vCPUs (Intel Xeon).", "melt, quench and vibrations of the glass with PET-MAD, 6 runs (102 atoms): 1,871 to 2,344 s each on 4 vCPUs (AMD EPYC, Intel Xeon).", "r²SCAN relaxation of the glass in our DFT code, 6 runs (102 atoms): 235 to 372 s each on 16 vCPUs (AMD EPYC, Intel Xeon).", "levels of the glass in our DFT code, once with HSE06 and twice with dielectric-dependent PBE0, 6 runs (102 atoms): 291 to 630 s each on 16 vCPUs (AMD EPYC, Intel Xeon).", "melt and quench of the insulator on the channel with PET-MAD, 10 runs (272 atoms): 1,136 to 2,006 s each on 16 vCPUs (AMD EPYC).", "r²SCAN relaxation of the stack in our DFT code, 10 runs (368 atoms): 207 to 500 s each on 16 vCPUs (Intel Xeon)."]}